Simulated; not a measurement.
{"property": "core-level binding energies and their shifts (XPS)", "surface": "amorphous HfO₂ with 6.7 OH per nm²", "species": "WCl6 (tungsten hexachloride), after a reaction on the surface. It is split into Cl5W (bonded to the surface's Hf and O) and Cl (bonded to the surface's Hf). Within the adsorbate 1 W–Cl bond opened. Within the slab 1 Hf–O and 1 O–H bonds opened and 2 Hf–O and 1 O–H bonds formed.", "structure_from": "r²SCAN+rVV10 in our DFT code relaxed it, after a search with a learned potential. That search was for the whole adsorbate and met this product on the way, so other products may lie lower, and the barrier to it wasn't calculated. In that functional it lies at -2.84 eV from the clean slab and the free adsorbate.", "series": ["Core levels of the products of the adsorption of compounds of W on amorphous HfO₂ with 6.7 OH per nm², changing the ligands", "Core levels of the products of the adsorption of WCl6 on hydroxylated amorphous oxides, changing the oxide"], "slab": "The slab was cut from a glass that the learned potential PET-MAD-S 1.6 quenched from the melt, and that r²SCAN+rVV10 relaxed to zero stress. Its lower part is held, and carries three split water molecules. That potential placed the water, and annealed the slab, and r²SCAN+rVV10 then chose among several forms. Here its cell has 63 O, 28 Hf, 14 H, W and 6 Cl in all, on 1.19 nm², which makes 0.84 of the added species per nm². This is one patch of 1.2 nm² of one glass, whose sites differ from each other and from other patches'.", "definition": "A binding energy is the energy that takes one electron out of that atom's core shell, with the other electrons relaxed and the nuclei held, as in the main line of an X-ray photoelectron spectrum (XPS). It counts from the clean face's vacuum level, with the substrate's own lines held where they are on the clean face, as spectra are aligned in practice. A measured spectrum counts from the sample's Fermi level, and so lies several eV lower, so it's the distances between the lines here, the substrate's included, that compare with one. A shift is this line less the other, so that a positive one is a higher binding energy. Its initial-state part is the change in the depth of the shell's Kohn–Sham level without a hole, and its final-state part is the rest, which is negative where the hole is better screened. Satellites, multiplets and vibrations are left out.", "method": "Plane-wave PAW DFT in VASP 6.6.1, in r²SCAN, HSE06 and PBEsol, all on that one structure, with a cutoff of 450 eV, real-space projectors, Gaussian smearing of 0.05 eV, the Γ point, and the Coulomb kernel cut off across the vacuum. The PAW files are O, Hf_sv_GW, H, W_sv_GW and Cl_GW. Each energy is the difference of two self-consistent total energies, with and without the hole (ΔSCF). The hole is spherical and has no spin, and the rest of the core is frozen. The runs have no spin. The electron leaves the slab. Our own classical correction turns the thin slab, with a hole in every cell, into a thick solid with one hole. It treats the hole as a charge in a layered dielectric (after Komsa and Pasquarello, Phys. Rev. Lett. 110, 095505, 2013), whose permittivity is the slab's own answer to a field in r²SCAN. With a hole the bands' fillings are held, with few or no empty bands, so VASP's warnings of too few bands and of their order are expected. The energy is minimised until a step gains under 3 meV, or for at most 16 steps (twice, if those still gain over 30), in PBEsol from the ground state's orbitals, and then in each other functional from the last one's. That aims at the state which grows out of the ground state, though where the hole pulls an empty level down, electrons can drift into it. Charges are Bader's, from critic2, and count the hole's own. They're only a rough guide to a shift, since a hole makes its atom's basin swell, and the border between two atoms of one element moves easily. So a species' gain of Bader electrons overstates what the hole draws from the slab, most of all where its atom is bonded to the surface. A bond here is a distance within about 0.4 Å of the sum of two covalent radii.", "scale": "The calculation gives only differences, so each functional is made to match one measured line of each element, which no shift depends on: W 4f7/2 at 31.4 eV from the Fermi level in tungsten (as given by the X-Ray Data Booklet), with HSE06 made to match r²SCAN on a smaller cell of it; Cl 2p3/2 at 207.39 eV in HCl gas (as given by Beach, 1985); Hf 4f7/2 at 14.2 eV from the Fermi level in hafnium (as given by the X-Ray Data Booklet), with HSE06 made to match r²SCAN on HfCl4 gas instead; O 1s at 539.9 eV in H2O gas (as given by Ozaki et al., 2016). ", "known_errors": "Our lab check was on OH, water and small molecules on oxides, half of them on TiO₂. r²SCAN missed 14 measured shifts between two lines of one element in one sample by 0.30 eV on average, or 11% of their mean size (HSE06 by 0.31 eV and PBEsol by 0.29 eV), and by 1.1 at most, and had the right sign in 14 of the 14 of 0.2 eV or more. It missed 4 distances between lines of unlike elements by 0.34 eV on average, or 0.16% (HSE06 by 0.26 eV and PBEsol by 0.53 eV), and by 0.5 at most. That met our own marks. It had no case like this one, with such a species on this sort of substrate, so these values' errors may be larger. A transition metal's own line in a compound is less sure: r²SCAN missed 6 measured shifts of Ti, Cr, Fe and Co between gases by 0.45 eV on average, or 18% (HSE06 by 0.30 eV). The scale of W and Hf is set in a metallic crystal, and carries over to other materials less well. On such scales r²SCAN's binding energies of gases were off from measurements by -0.1 to +0.1 eV for Sn, -1.2 to -0.3 eV for Ti, -1.1 to -0.3 eV for Cr, +0.3 to +0.4 eV for Fe and +0.2 to +0.9 eV for Co (at most 0.3%), and no other element was tested. A distance between such a line and another element's has that error too, and shifts between like compounds should be surer. On the molecules by which we chose the PAW files, r²SCAN's shifts differed on average from those of all-electron PySCF, whose whole core relaxes, by 0.07 eV for W (1%; 4 molecules; 0.03 eV in the final-state part alone), 0.09 eV for Cl (3%; 7 molecules; 0.03 eV in the final-state part alone), 0.04 eV for Hf (2%; 3 molecules; 0.25 eV in the final-state part alone) and 0.03 eV for O (2%; 8 molecules; 0.05 eV in the final-state part alone). In tests on a few insulators and semiconductors, a line moved by 0.03 eV on average and 0.16 at most with the holes twice as far apart, at the same coverage (21 holes, in PBEsol); by 0.03 eV on average and 0.10 at most with a thicker slab (9 holes, in PBEsol); by 0.01 eV on average and 0.08 at most with a finer k-mesh (15 holes, in PBEsol); by 0.03 eV on average and 0.13 at most with a cutoff of 600 eV and exact projectors (9 holes, in r²SCAN). Between our thin slabs of one compound, the distance of the substrate's own lines from each other varies by up to about 0.4 eV (0.7 in SrTiO₃). No shift of a surface species from a free molecule was checked against measurements, and such a one also has the error of the face's vacuum level. The lines are for this coverage, and include the field of the species in the other cells. In three PBEsol tests outside metals, a quarter of the coverage moved a line by 0.14 to 0.37 eV, or 14 to 27% of the species' change to the vacuum level. A line also depends on its structure: bonds 0.02 Å shorter moved one molecule's Hf 4f by 0.22 eV.", "not_calculated": "The lines of 2 further sorts of atom in or beside the species.", "substrate": {"about": "Its own lines are of a hole on one atom near the clean slab's middle, which is only 6 Å under its outermost atoms, moved by their initial-state shifts to the mean of that element's atoms there.", "binding_energy_eV": {"Hf 4f7/2": {"r²SCAN": 20.53, "HSE06": 20.5, "PBEsol": 20.19}, "O 1s": {"r²SCAN": 534.35, "HSE06": 534.35, "PBEsol": 534.51}}, "standard_deviation_of_those_atoms'_levels_in_r²SCAN_eV": {"Hf": 0.2, "O": 0.3}, "electronic_permittivity_in_the_slab's_middle_in_r²SCAN": 4.4, "change_of_the_vacuum_level_from_the_clean_face's_in_r²SCAN_eV": 0.92}, "lines": [{"line": "W 4f7/2", "atom": "W1", "which_is": "W in Cl5W, bonded to 5 Cl, and to O of the surface", "atoms_like_it_with_itself": 1, "bond_lengths_ang": {"Cl": [2.24, 2.27, 2.34, 2.39, 2.49], "surface O": [1.75]}, "height_over_the_clean_face's_outermost_heavy_atom_ang": 1.2, "rerun": "So r²SCAN and HSE06 were run again from r²SCAN's own ground state, which stops sooner, with less of that transfer, and those are the values here. Where a transfer is real, the first value may be the better one. PBEsol's correction for the images takes the new dipole too. At first r²SCAN gave 40.00 eV.", "doubt": "Its energy was slow to settle, probably as electrons drifted into a level that the hole pulls down. So every functional's value may include some or all of that transfer, and a measured line may be split, or lie higher. The functionals differ by over 1 eV, which is far more than usual.", "binding_energy_eV": {"r²SCAN": 40.79, "HSE06": 41.19, "PBEsol": 40.18}, "shifts": [{"from": "free WCl6's W bonded to 6 Cl", "eV": {"r²SCAN": -2.38, "HSE06": -2.35, "PBEsol": -2.44}, "initial-state_part_in_r²SCAN_eV": -1.28, "final-state_part_in_r²SCAN_eV": -1.1}], "in_r²SCAN": {"bader_charge_without_and_with_the_hole_e": [2.6, 2.26], "species'_gain_of_bader_electrons_with_the_hole": 0.38, "correction_for_the_hole's_images_already_included_eV": 3.01}}, {"line": "Cl 2p3/2", "atom": "Cl2", "which_is": "Cl in Cl5W, bonded to W, and to Hf of the surface", "atoms_like_it_with_itself": 1, "bond_lengths_ang": {"W": [2.49], "surface Hf": [2.69]}, "height_over_the_clean_face's_outermost_heavy_atom_ang": -0.7, "binding_energy_eV": {"r²SCAN": 203.85, "HSE06": 203.93, "PBEsol": 203.8}, "shifts": [{"from": "free WCl6's Cl bonded to W", "eV": {"r²SCAN": -1.84, "HSE06": -1.8, "PBEsol": -1.89}, "initial-state_part_in_r²SCAN_eV": -1.07, "final-state_part_in_r²SCAN_eV": -0.77}], "in_r²SCAN": {"bader_charge_without_and_with_the_hole_e": [-0.61, 0.03], "species'_gain_of_bader_electrons_with_the_hole": 0.13, "correction_for_the_hole's_images_already_included_eV": 2.93}}, {"line": "Cl 2p3/2", "atom": "Cl3", "which_is": "Cl, bonded to Hf of the surface", "atoms_like_it_with_itself": 1, "bond_lengths_ang": {"surface Hf": [2.5]}, "height_over_the_clean_face's_outermost_heavy_atom_ang": 0.8, "binding_energy_eV": {"r²SCAN": 202.58, "HSE06": 202.62, "PBEsol": 202.62}, "shifts": [{"from": "free WCl6's Cl bonded to W", "eV": {"r²SCAN": -3.11, "HSE06": -3.11, "PBEsol": -3.06}, "initial-state_part_in_r²SCAN_eV": -2.67, "final-state_part_in_r²SCAN_eV": -0.44}], "in_r²SCAN": {"bader_charge_without_and_with_the_hole_e": [-0.69, 0.05], "species'_gain_of_bader_electrons_with_the_hole": 0.14, "correction_for_the_hole's_images_already_included_eV": 2.98}}, {"line": "Cl 2p3/2", "atom": "Cl4", "which_is": "Cl in Cl5W, bonded to W", "atoms_like_it_with_itself": 1, "bond_lengths_ang": {"W": [2.34]}, "height_over_the_clean_face's_outermost_heavy_atom_ang": 2.3, "doubt": "Its energy was slow to settle, probably as electrons drifted into a level that the hole pulls down. So every functional's value may include some or all of that transfer, and a measured line may be split, or lie higher. ", "binding_energy_eV": {"r²SCAN": 203.33, "HSE06": 203.46, "PBEsol": 203.31}, "shifts": [{"from": "free WCl6's Cl bonded to W", "eV": {"r²SCAN": -2.36, "HSE06": -2.27, "PBEsol": -2.38}, "initial-state_part_in_r²SCAN_eV": -1.61, "final-state_part_in_r²SCAN_eV": -0.75}], "in_r²SCAN": {"bader_charge_without_and_with_the_hole_e": [-0.51, 0.09], "species'_gain_of_bader_electrons_with_the_hole": 0.24, "correction_for_the_hole's_images_already_included_eV": 3.14}}, {"line": "Cl 2p3/2", "atom": "Cl5", "which_is": "Cl in Cl5W, bonded to W", "atoms_like_it_with_itself": 3, "bond_lengths_ang": {"W": [2.27]}, "height_over_the_clean_face's_outermost_heavy_atom_ang": 1.8, "rerun": "So r²SCAN and HSE06 were run again from r²SCAN's own ground state, which stops sooner, with less of that transfer, and those are the values here. Where a transfer is real, the first value may be the better one. PBEsol's correction for the images takes the new dipole too. At first r²SCAN gave 203.98 eV.", "doubt": "Its energy was slow to settle, probably as electrons drifted into a level that the hole pulls down. So every functional's value may include some or all of that transfer, and a measured line may be split, or lie higher. ", "binding_energy_eV": {"r²SCAN": 204.21, "HSE06": 204.33, "PBEsol": 204.13}, "shifts": [{"from": "free WCl6's Cl bonded to W", "eV": {"r²SCAN": -1.48, "HSE06": -1.41, "PBEsol": -1.55}, "initial-state_part_in_r²SCAN_eV": -0.67, "final-state_part_in_r²SCAN_eV": -0.81}], "in_r²SCAN": {"bader_charge_without_and_with_the_hole_e": [-0.42, 0.12], "species'_gain_of_bader_electrons_with_the_hole": 0.18, "range_of_the_like_atoms'_initial-state_shifts_from_this_one_eV": [-0.46, 0.25], "correction_for_the_hole's_images_already_included_eV": 3.12}}, {"line": "Hf 4f7/2", "atom": "Hf6", "which_is": "surface Hf bonded to 6 O, and to Cl of the species", "atoms_like_it_with_itself": 2, "bond_lengths_ang": {"O": [1.98, 2.07, 2.11, 2.18, 2.19, 2.37], "species Cl": [2.69]}, "height_over_the_clean_face's_outermost_heavy_atom_ang": -3.2, "binding_energy_eV": {"r²SCAN": 21.23, "HSE06": 21.25, "PBEsol": 20.81}, "shifts": [{"from": "the substrate's own line", "eV": {"r²SCAN": 0.7, "HSE06": 0.76, "PBEsol": 0.63}, "initial-state_part_in_r²SCAN_eV": 0.72, "final-state_part_in_r²SCAN_eV": -0.02}], "in_r²SCAN": {"bader_charge_without_and_with_the_hole_e": [2.64, 2.77], "correction_for_the_hole's_images_already_included_eV": 2.64}}, {"line": "O 1s", "atom": "O7", "which_is": "surface O bonded to Hf, and to W of the species", "atoms_like_it_with_itself": 1, "bond_lengths_ang": {"Hf": [2.22], "species W": [1.75]}, "height_over_the_clean_face's_outermost_heavy_atom_ang": 0.1, "doubt": "Its energy was slow to settle, probably as electrons drifted into a level that the hole pulls down. So every functional's value may include some or all of that transfer, and a measured line may be split, or lie higher. ", "binding_energy_eV": {"r²SCAN": 536.31, "HSE06": 536.44, "PBEsol": 536.33}, "shifts": [{"from": "the substrate's own line", "eV": {"r²SCAN": 1.96, "HSE06": 2.09, "PBEsol": 1.82}, "initial-state_part_in_r²SCAN_eV": 2.37, "final-state_part_in_r²SCAN_eV": -0.41}], "in_r²SCAN": {"bader_charge_without_and_with_the_hole_e": [-0.93, -0.64], "correction_for_the_hole's_images_already_included_eV": 3.05}}, {"line": "O 1s", "atom": "O8", "which_is": "surface O bonded to 2 H and Hf", "atoms_like_it_with_itself": 1, "bond_lengths_ang": {"H": [0.97, 0.99], "Hf": [2.37]}, "hydrogen_bonds": ["donated to O, 1.85 Å from the H", "donated to Cl, 2.51 Å from the H"], "height_over_the_clean_face's_outermost_heavy_atom_ang": -2.8, "binding_energy_eV": {"r²SCAN": 537.61, "HSE06": 537.63, "PBEsol": 537.42}, "shifts": [{"from": "the substrate's own line", "eV": {"r²SCAN": 3.26, "HSE06": 3.28, "PBEsol": 2.91}, "initial-state_part_in_r²SCAN_eV": 1.71, "final-state_part_in_r²SCAN_eV": 1.55}], "in_r²SCAN": {"bader_charge_without_and_with_the_hole_e": [-1.33, -0.88], "correction_for_the_hole's_images_already_included_eV": 2.7}}, {"line": "O 1s", "atom": "O9", "which_is": "surface O bonded to 3 Hf", "atoms_like_it_with_itself": 1, "bond_lengths_ang": {"Hf": [2.01, 2.07, 2.16]}, "height_over_the_clean_face's_outermost_heavy_atom_ang": -3.9, "binding_energy_eV": {"r²SCAN": 534.13, "HSE06": 534.14, "PBEsol": 534.29}, "shifts": [{"from": "the substrate's own line", "eV": {"r²SCAN": -0.21, "HSE06": -0.21, "PBEsol": -0.22}, "initial-state_part_in_r²SCAN_eV": -0.26, "final-state_part_in_r²SCAN_eV": 0.05}], "in_r²SCAN": {"bader_charge_without_and_with_the_hole_e": [-1.28, -0.78], "correction_for_the_hole's_images_already_included_eV": 2.6}}], "agreement_of_the_functionals": {"shifts_whose_sign_they_agree_on": 9, "shifts_whose_sign_they_disagree_on": 0, "their_mean_span": "0.14 eV, or 7% of the shifts' mean size"}, "clean_face's_top_atoms'_binding_energies_in_r²SCAN_eV": ["O bonded to H and 2 Hf, 2.6 Å deep: 535.39", "O bonded to H and 2 Hf, 1.3 Å deep: 536.52", "Hf bonded to 6 O, 3.3 Å deep: 20.79", "O bonded to H and Hf, 1.5 Å deep: 535.20", "Hf bonded to 7 O, 3.3 Å deep: 20.74", "O bonded to 3 Hf, 3.4 Å deep: 534.43", "O bonded to 4 Hf, 3.5 Å deep: 533.94", "O bonded to 4 Hf, 3.2 Å deep: 534.44"], "structure": {"about": "In Å, with z along the outward normal. The atoms with lines are numbered, and the rest of the species and the slab's nearest atoms follow.", "cell_ang": [[11.045, 0.0, 0.0], [-0.301, 10.819, 0.0], [0.0, 0.0, 26.0]], "atoms": ["W1 0.00 0.00 0.00", "Cl2 1.50 0.61 -1.88", "Cl3 -3.27 -2.41 -0.42", "Cl4 1.25 1.63 1.12", "Cl5 1.52 -1.58 0.58", "Hf6 1.19 -0.31 -4.39", "O7 -0.83 -1.02 -1.15", "O8 -0.70 1.08 -4.05", "O9 -2.39 -4.27 -5.11", "Cl -1.36 -0.35 1.74", "Cl -1.33 1.83 -0.77", "H -1.09 1.11 -3.16", "H -1.47 0.99 -4.65", "O 0.59 -0.13 -6.27", "Hf -1.50 -5.46 -3.75", "Hf -4.33 -3.71 -4.65", "O 3.24 -0.18 -4.15", "O -0.34 -1.58 -3.69", "Hf -2.17 -3.08 -6.90", "O 1.74 1.75 -4.86", "O 2.04 -2.27 -4.90", "Hf -2.09 -2.13 -2.60", "H -3.67 -4.13 -1.90", "H -0.48 -2.05 -4.57", "H 0.09 -7.48 -2.31", "O -3.28 -4.05 -2.79", "O -2.97 -1.87 -4.37", "H -3.23 0.32 -1.74", "O -4.15 -2.93 -6.56", "O -1.94 -4.94 -7.66", "O -0.43 -2.64 -6.09", "O -1.76 -6.94 -5.15", "O 0.22 -5.10 -4.75", "O -3.14 1.05 -5.43", "O -4.69 -5.82 -4.65"]}, "run_times": ["the ground state of a slab in VASP, in PBEsol and then r²SCAN and then HSE06, with its answer to a field (112 atoms): 2,653 s on 16 vCPUs (AMD EPYC).", "a core hole of a slab in VASP, in PBEsol and then r²SCAN and then HSE06, 9 runs (112 atoms): 1,235 to 2,217 s each on 16 vCPUs (AMD EPYC, Intel Xeon).", "a core hole of a slab in VASP, in r²SCAN and then HSE06, 2 runs (112 atoms): 1,675 to 2,173 s each on 16 vCPUs (AMD EPYC, Intel Xeon)."]}